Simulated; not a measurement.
{"formula": "La5Sn2O12", "space_group": "C2/m", "property": "orbital make-up of the electronic states", "method": {"name": "r²SCAN, with Löwdin's projections of the states", "program": "our DFT code", "known_error": "In our tests on 61 crystals, our DFT code and VASP agreed within 0.05 eV on a centre and 1 point on a share nine times in ten, but another choice of orbitals often changes a share by 10 to 60% of itself, and typically moves a centre by 0.1 eV, or by 0.3 for an early metal's d and 0.7 for a metal's p."}, "notes": ["Our DFT code projects the states on free atoms' orbitals, made orthogonal by Löwdin's method, and our own script averages over energy, so counts and shares are approximate.", "A shell's centre is the mean energy of the middle 80% of its filled states, over all its element's atoms, and its marks are the means around their 10% and 90% points. Its count includes its share of the bonds, so a formally empty shell has one too.", "What a shell has below the lowest energy that is counted, as in the 2s bands of N, O and F, is left out, so its count can be short.", "Energies are from the Fermi level, and states are counted down to −12 eV, or −17 for Sn 5s. A shell may have gaps between its marks, so its centre is a mean and needn't be a level. Weight in a distant band can pull a mark far out, and the centre too.", "Densities of states are of both spins, and are converged to about 5%, except beside narrow peaks and in dips. Those at the Fermi level are averaged over about 0.1 eV, so beside a steep edge they take in its tail.", "The rest of the states lies in shells that aren't named, such as most elements' outer s, or in no orbital, as between the atoms. Most metals' empty p shells aren't projected on, so their neighbours' counts and shares take in part of that weight.", "The d shell of La is wide enough to take in part of the neighbours' states, so its weight in the filled states and at the Fermi level can be too high.", "The f shell of La is empty in the free atom, so its count is mixed in from other states, and its weight in the filled states and at the Fermi level depends much on the projection.", "These states are calculated without spin–orbit coupling, which would split Sn 5p.", "The remaining notes are on the crystal's structure and ground state.", "Without a U, r²SCAN can turn an insulating oxide or halide with moments into a metal.", "r²SCAN can give a metal moments that are too large, or that the real one lacks, and can choose the wrong order."], "values": {"filled_shells": {"La 5d": {"electrons_per_atom": 1.1, "centre_eV": -1.68, "lower_mark_eV": -3.2, "upper_mark_eV": -0.7}, "La 4f": {"electrons_per_atom": 0.2, "centre_eV": -0.89, "lower_mark_eV": -2.3, "upper_mark_eV": -0.2}, "Sn 5s": {"electrons_per_atom": 0.7, "centre_eV": -5.68, "lower_mark_eV": -7.5, "upper_mark_eV": -5.0}, "Sn 5p": {"electrons_per_atom": 0.9, "centre_eV": -3.21, "lower_mark_eV": -3.9, "upper_mark_eV": -1.9}, "O 2p": {"electrons_per_atom": 4.8, "centre_eV": -1.31, "lower_mark_eV": -3.4, "upper_mark_eV": -0.3}}, "states_at_the_fermi_level_per_eV_per_atom": 0.52, "mean_states_per_eV_per_atom_in_ranges_from_the_fermi_level": {"−1.5 to 0 eV": 1.42, "−0.3 to 0 eV": 1.08, "0 to 0.3 eV": 0.18, "0 to 1.5 eV": 0.037}, "shares_at_the_fermi_level_percent": {"O 2p": 91, "La 4f": 3, "La 5d": 2, "the rest": 4}, "states_at_the_fermi_level_per_eV_per_atom_of_its_element": {"La 5d": 0.038, "La 4f": 0.051, "Sn 5s": 0.001, "Sn 5p": 0.005, "O 2p": 0.74}}, "structure": {"cell": {"a": 13.099, "b": 6.216, "c": 7.751, "beta": 107.09}, "sites": [["La", "2a", 0, 0, 0], ["La", "4i", 0.3027, 0, 0.6605], ["La", "4i", 0.3055, 0, 0.1428], ["Sn", "4h", 0, 0.2431, 0.5], ["O", "4i", -0.0001, 0, 0.682], ["O", "4i", 0.4986, 0, 0.6788], ["O", "8j", 0.1556, 0.2482, 0.0757], ["O", "8j", 0.1632, 0.2655, 0.5834]], "relaxed_in": "r²SCAN", "starting_structure": "a calculated one from the Alexandria database"}, "ground_state": {"method": "r²SCAN", "program": "our DFT code", "energy_above_hull_meV_per_atom": 64, "magnetic_order": "ferromagnetic"}, "notes_on_the_results": {"notes": ["Within 1.5 eV of the Fermi level the density of states, per eV and atom and averaged over about 0.1 eV, is highest (1.82) at −0.40 eV. It stays above half of that from −2.18 to −0.12 eV. Within 1.5 eV of the Fermi level it is lowest (0.000) at the upper end of that range."]}, "run_times": {"this_property": ["Our DFT code, r²SCAN single point with density of states (19 atoms, 245 k-points, 1,296-point k-mesh for the density of states, spin-polarised): 2.4 min on 16 vCPUs (AMD EPYC)."]}}